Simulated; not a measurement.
{"formula": "InS", "space_group": "Pnnm", "property": "point defect", "of": {"defect": "Cl on S's site"}, "method": {"name": "HSE06 supercell at one k-point, with the atoms held where r²SCAN left them after a search in PBEsol, and corrected for its size", "program": "VASP 6.6.1, with our DFT code for the band gap and the permittivities, and pydefect 0.10.1 for the correction", "known_error": "Twenty donors' levels were 0.13 eV from measured ones on average, but the eight deeper than 0.1 eV were 0.3 off and the worst 1.2."}, "notes": ["Charges from +1 to −1 were calculated, in a supercell of 48 atoms whose images lie 10.2 Å apart. There, at one mean-value k-point, away from Γ, VASP relaxed nine defect structures with PBEsol, and then, with r²SCAN, the best at each charge that the defect held. A relaxation stops, often at its first step in the second functional, once it is predicted to gain under 4 meV more in the first or 8 meV in the second, and that gain is counted. One that runs out of steps may have up to 50 meV left. The size correction (after Kumagai and Oba) uses a static permittivity of 12.7 to 15.5 by axis.", "Only the nearest neighbours are listed, so longer bonds may be left out.", "The remaining notes are on the crystal's structure and ground state.", "The gap in r²SCAN is typically 20 to 30% too narrow, by our tests."], "caution": "Some of these results are doubtful; see the notes after them.", "values": {"host_band_gap_eV": 2.2, "stable_charges": [1, -1], "further_charges_may_be_stable": true, "transition_levels": [{"charges": "+1/-1", "above_valence_band_eV": 2.1, "below_conduction_band_eV": 0.1}]}, "structure": {"cell": {"a": 4.703, "b": 10.658, "c": 3.964}, "sites": [["In", "4g", 0.124, 0.1194, 0], ["S", "4g", 0.0417, 0.6552, 0]], "relaxed_in": "r²SCAN", "starting_structure": "a measured one from the Crystallography Open Database"}, "ground_state": {"method": "r²SCAN", "program": "our DFT code", "energy_above_hull_meV_per_atom": 0, "magnetic_order": "none"}, "notes_on_the_results": {"notes": ["VASP then ran HSE06 on two of the defect's structures and on the perfect cell, with the atoms held. Those are the states that were stable in r²SCAN or might become so, and the hybrid hasn't tested any other charge. The valence-band top is the perfect cell's highest level, moved by r²SCAN's step from its k-point to the true top, and the gap of 2.2 eV is HSE06's by our DFT code.", "As the Fermi level rises through the gap, the defect's charge goes from +1 to −1. (+1/−1) lies 2.10 eV above the valence-band top and 0.10 eV below the conduction-band bottom. It takes more than one electron at once, but there the charge 0 lies 0.07 eV higher by a hydrogen-like estimate, so near that a negative U isn't shown.", "Counting from the valence-band top, the study from r²SCAN's energies, in the same gap, has (+1/−1) at 2.03 eV.", "At a charge of +1, it has 3 In at 2.67 to 2.75 Å, where S had 3 In at 2.53 to 2.56 Å. At a charge of −1, it has 5 In at 2.59 to 3.10 Å, where S had 3 In at 2.53 to 2.56 Å, and lies 0.8 Å off the site.", "At a charge of −1 each of the search's usual starting structures that settled in PBEsol left the extra electrons in its conduction band, which lies too low, or just below it, in an orbital that reaches far from the defect. In the perfect supercell, the best of nine other k-points puts the lowest empty level 0.54 eV higher than the usual one does. So four distorted starting structures were relaxed again at that k-point, whose total energies can't be set against the usual one's. The lowest structure that kept those electrons localised was relaxed in r²SCAN at the usual k-point, and kept them there too. Their orbital's largest share, 15%, is on one In. In that structure two In have closed up from 3.96 to 2.94 Å apart, and have 15% and 14% of the orbital.", "The level (+1/−1) lies so near the conduction-band bottom that the charge −1 may not be stable.", "Another form of this crystal is 5 meV per atom lower, so this one may be unstable to a distortion that this supercell can't hold.", "The remaining notes are on the crystal's structure and ground state.", "Its volume ends 7% larger than in the measured structure from which it began, which is beyond the usual error."]}, "run_times": {"this_property": ["Our DFT code, r²SCAN single point (8 atoms, 48 k-points): 4 s on 4 vCPUs (AMD EPYC).", "Our DFT code, HSE06 single point with band energies (8 atoms, 64 k-points, bands at 6 k-points): 62 s on 16 vCPUs (AMD EPYC).", "Our DFT code, r²SCAN single point with band energies (8 atoms, 96 k-points, bands at 4 k-points): 6 s on 4 vCPUs (AMD EPYC).", "Our DFT code, r²SCAN DFPT Γ-point phonons, permittivity and Born charges with their ground state (8 atoms, 80 k-points, further k-points of its own for the field's response): 22 s on 16 vCPUs (AMD EPYC).", "pydefect, finite-size charge corrections, 11 runs: 2 to 4 s each on 4 vCPUs, summing to 27 s.", "Its runs, timed or not, include those on the perfect crystal, and the semilocal search for the defect's structures."]}}